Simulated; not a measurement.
{"material": "NbRh on c-BN(110)", "family": "contacts to nitride semiconductors", "design": {"semiconductor": "c-BN", "face": "(110)", "contact": "NbRh"}, "name": "NbRh on c-BN(110)", "semiconductor": "c-BN", "semiconductor_face": "(110)", "contact": "NbRh", "contact_structure": "relaxed from COD 2310202", "contact_space_group": "P4/mmm", "spin": "none, so any magnetic order is left out", "terminating_element": null, "segregated_element": null, "method": "Periodic cells of alternating semiconductor and contact, each with two interfaces and its own orientation of the contact, which takes the strain. The learned potential PET-MAD chose each cell's endings and arrangement. Our DFT code then relaxed all but the semiconductor's middle in r²SCAN (PAW, 480 eV). A barrier joins r²SCAN's Fermi level to the bulk's HSE06 band edges through the electrostatic potential in that middle, with spin–orbit coupling in the valence edge. It and the interface energy are means of the cell's two interfaces. The interface energy is against the bulk semiconductor and the strained contact, whose strain energy is the learned potential's, at the chemical potentials given, which are in the middle of any range that is left free, and against the pure element for any added atoms. That with no reservoir has each cell at the potentials that favour it least, of those that the two crystals allow. A relaxation has settled once its forces are under 0.12 eV/Å and the next step promises under 0.03 eV, or once they are under 0.35 eV/Å and two steps have gained under 0.03 eV.", "check_against_measurements": {"summary": "This method failed its comparison with measurements on such contacts. Against published electron barriers of 13 contacts on GaN and AlN, it was 1.16 eV off (root mean square), though studies of n-type and p-type layers differ by more than that among themselves. Within one study, the difference between two contacts was 1.00 eV off, which is worse than the 0.42 eV of predicting none. AlGaN₂, BN, most compounds and interface energies are unchecked. That comparison came before the search was made to favour stoichiometric faces, and a rerun of most of its cases was still worse than predicting none. The calculated gaps of GaN and AlN are 3.15 and 5.61 eV, against a measured 3.43 (Liu et al., MRS Proceedings) and 6.02 (Physical Review B 82, 075208, 2010). So these values are this method's, and aren't known to be a real contact's.", "properties": {}}, "notes": ["every interface is clean and at 0 K; the search lets the outer 3 to 4 Å of each crystal mix, which for a reactive metal can take up most or all of the contact, as that may be only 11 Å thick", "the search is short and can miss the lowest arrangement, and the barriers have no image lowering or band bending", "the k-mesh is shifted to leave out the zone's centre, so states at a band's very edge aren't sampled; a negative barrier means that the Fermi level lies in the band, and its size is rough", "VASP supplied the band edges' small steps from the k-mesh to the true extrema, and the spin–orbit shift", "in choosing the cells, any more or less N than a stoichiometric face has was priced at whichever end of the semiconductor's range of chemical potentials favours it least"], "caution": "Some of these results are doubtful; see the notes after them.", "electron_barrier_eV": 3.02, "hole_barrier_eV": 2.76, "hse06_band_gap_eV": 5.78, "interface_energy_J_per_m2": 3.59, "interface_energy_with_no_reservoir_J_per_m2": 3.92, "values_are": "means over the cells", "cells_without_a_result": 0, "barrier_standard_error_eV": 0.19, "barrier_standard_error_is": "from the 0.27 eV by which such a contact's cells usually scatter", "chemical_potentials_against_the_elements_eV": {"B": -1.32, "N": -1.32, "Nb": -0.45, "Rh": -0.45}, "cells": [{"contact_face": "(111)", "contact_strains_percent": [3.6, 1.8], "area_angstrom2": 55.4, "formula": "B96N96Nb21Rh24", "electron_barrier_eV": 2.88, "hole_barrier_eV": 2.91, "interface_energy_J_per_m2": 3.72, "rough_electron_barriers_at_the_semiconductors_upper_and_lower_faces_from_the_field_in_its_middle_eV": [2.79, 2.96], "k_mesh": [4, 4, 1], "largest_force_eV_per_angstrom": 0.21, "relaxation_settled": false, "thickest_mixed_layer_angstrom": 0.0, "contact_atoms": 45, "contact_atoms_over_3.6_angstrom_from_the_semiconductors": 28, "structure_from_the_learned_potential": {"lattice_angstrom": [[2.555, 7.227, 0.0], [-7.665, 0.0, 0.0], [2.967, -0.868, 34.086]], "species": ["Nb", "Nb", "Nb", "Rh", "Rh", "Rh", "Nb", "Nb", "Nb", "Rh", "Rh", "Rh", "N", "N", "N", "B", "N", "N", "N", "B", "B", "B", "B", "B", "B", "N", "N", "N", "N", "N", "B", "B", "B", "B", "B", "N", "N", "N", "N", "B", "N", "N", "N", "B", "B", "B", "B", "B", "B", "B", "B", "N", "B", "B", "N", "N", "N", "B", "N", "N", "B", "B", "N", "B", "B", "B", "B", "N", "N", "N", "N", "N", "N", "N", "N", "N", "N", "N", "B", "B", "B", "B", "B", "B", "N", "N", "N", "N", "N", "N", "B", "B", "B", "B", "B", "B", "N", "N", "N", "N", "N", "N", "B", "B", "B", "B", "B", "B", "N", "N", "N", "N", "N", "N", "B", "B", "B", "B", "B", "B", "N", "N", "N", "N", "N", "N", "B", "B", "B", "B", "B", "B", "N", "N", "N", "N", "N", "N", "B", "B", "B", "B", "B", "B", "N", "N", "N", "B", "B", "N", "N", "B", "B", "N", "B", "B", "N", "N", "N", "B", "B", "B", "N", "B", "N", "B", "N", "B", "B", "B", "B", "N", "B", "B", "N", "B", "N", "N", "N", "N", "B", "N", "B", "N", "B", "N", "N", "B", "B", "B", "N", "N", "B", "B", "N", "B", "B", "N", "B", "B", "N", "N", "N", "N", "Rh", "Rh", "Rh", "Nb", "Nb", "Nb", "Rh", "Rh", "Rh", "Nb", "Nb", "Nb", "Rh", "Rh", "Rh", "Nb", "Nb", "Nb", "Rh", "Rh", "Rh", "Nb", "Nb", "Nb", "Rh", "Rh", "Rh", "Nb", "Nb", "Nb", "Rh", "Rh", "Rh"], "cartesian_positions_angstrom": [[-3.158, 6.336, -13.643], [0.919, 3.755, -13.68], [-2.597, 1.271, -13.511], [-0.409, 5.756, -12.727], [-4.133, 3.676, -12.778], [0.17, 1.266, -12.672], [-5.412, 6.021, -11.682], [-4.88, 1.327, -11.687], [-1.534, 3.223, -11.496], [-2.739, 5.428, -11.321], [1.182, 3.678, -11.169], [-2.192, 0.607, -11.092], [-5.125, 2.62, -9.611], [0.004, 6.312, -9.538], [-0.015, 2.654, -9.567], [-3.763, 1.851, -9.557], [-5.128, 6.269, -9.539], [-2.529, 2.722, -9.521], [-2.562, 6.336, -9.492], [1.249, 5.448, -9.493], [-1.315, 1.834, -9.48], [-1.288, 5.568, -9.471], [-3.831, 5.521, -9.466], [-6.396, 1.904, -9.404], [-5.1, 3.61, -8.307], [-3.838, 4.495, -8.325], [-1.275, 4.516, -8.324], [1.271, 4.47, -8.301], [-6.404, 0.875, -8.312], [-3.821, 0.905, -8.299], [-0.02, -0.011, -8.303], [-2.551, 3.63, -8.297], [-5.098, 0.042, -8.289], [-2.563, -0.008, -8.28], [-0.014, 3.606, -8.3], [-1.284, 0.871, -8.287], [-5.11, 2.707, -7.036], [-2.558, 6.325, -7.024], [-2.558, 2.716, -7.015], [-3.828, 1.815, -7.017], [-0.008, 2.708, -7.019], [-0.001, 6.314, -7.016], [-5.115, 6.314, -7.019], [-3.838, 5.416, -7.012], [-1.276, 5.423, -7.008], [-6.392, 1.814, -6.992], [1.275, 5.41, -7.003], [-1.286, 1.803, -6.999], [-2.55, 3.61, -5.738], [-5.11, 3.609, -5.743], [-0.002, 3.614, -5.735], [-3.833, 4.506, -5.751], [-5.106, -0.005, -5.736], [-0.0, -0.003, -5.739], [-1.279, 4.514, -5.744], [-6.388, 0.892, -5.745], [-1.281, 0.895, -5.73], [-2.557, -0.012, -5.735], [-3.83, 0.9, -5.752], [1.28, 4.51, -5.738], [-3.828, 5.419, -4.468], [-1.28, 1.803, -4.452], [-5.111, 2.711, -4.476], [1.281, 5.423, -4.458], [-1.278, 5.415, -4.462], [-3.83, 1.809, -4.466], [-6.383, 1.804, -4.464], [-2.551, 6.32, -4.467], [-5.107, 6.322, -4.475], [-2.55, 2.71, -4.471], [-0.001, 2.702, -4.473], [-0.003, 6.316, -4.465], [-1.278, 4.517, -3.194], [-3.832, 0.903, -3.194], [1.278, 4.517, -3.194], [-1.278, 0.903, -3.194], [-3.832, 4.517, -3.194], [-6.387, 0.903, -3.194], [-2.555, 0.0, -3.194], [-2.555, 3.613, -3.194], [-7.665, 0.0, -3.194], [0.0, 3.613, -3.194], [-5.11, 0.0, -3.194], [-5.11, 3.613, -3.194], [0.0, 6.323, -1.916], [-2.555, 2.71, -1.916], [-5.11, 6.323, -1.916], [0.0, 2.71, -1.916], [-2.555, 6.323, -1.916], [-5.11, 2.71, -1.916], [-1.278, 1.807, -1.916], [-1.278, 5.42, -1.916], [-6.387, 1.807, -1.916], [1.278, 5.42, -1.916], [-3.832, 1.807, -1.916], [-3.832, 5.42, -1.916], [-1.278, 0.903, -0.639], [-1.278, 4.517, -0.639], [-6.387, 0.903, -0.639], [1.278, 4.517, -0.639], [-3.832, 0.903, -0.639], [-3.832, 4.517, -0.639], [0.0, 3.613, -0.639], [0.0, 7.227, -0.639], [-5.11, 3.613, -0.639], [-5.11, 7.227, -0.639], [-2.555, 3.613, -0.639], [-2.555, 7.227, -0.639], [0.0, 2.71, 0.639], [0.0, 6.323, 0.639], [-5.11, 2.71, 0.639], [-5.11, 6.323, 0.639], [-2.555, 2.71, 0.639], [-2.555, 6.323, 0.639], [1.278, 5.42, 0.639], [-1.278, 1.807, 0.639], [-3.832, 5.42, 0.639], [-6.387, 1.807, 0.639], [-1.278, 5.42, 0.639], [-3.832, 1.807, 0.639], [1.278, 4.517, 1.916], [-1.278, 0.903, 1.916], [-3.832, 4.517, 1.916], [-6.387, 0.903, 1.916], [-1.278, 4.517, 1.916], [-3.832, 0.903, 1.916], [-7.665, 0.0, 1.916], [0.0, 3.613, 1.916], [-5.11, 0.0, 1.916], [-5.11, 3.613, 1.916], [-2.555, 0.0, 1.916], [-2.555, 3.613, 1.916], [-5.11, 6.323, 3.194], [0.0, 2.71, 3.194], [-2.555, 6.323, 3.194], [-5.11, 2.71, 3.194], [0.0, 6.323, 3.194], [-2.555, 2.71, 3.194], [-6.387, 1.807, 3.194], [1.278, 5.42, 3.194], [-3.832, 1.807, 3.194], [-3.832, 5.42, 3.194], [-1.278, 1.807, 3.194], [-1.278, 5.42, 3.194], [1.278, 4.517, 4.47], [-1.278, 4.514, 4.474], [-1.276, 0.903, 4.468], [-2.557, 3.614, 4.462], [-2.554, 0.003, 4.458], [-3.834, 4.516, 4.471], [-3.831, 0.903, 4.47], [0.003, 3.616, 4.457], [-5.11, 3.614, 4.465], [-6.388, 0.902, 4.477], [-5.108, 0.005, 4.463], [0.001, 0.0, 4.466], [-0.004, 6.319, 5.74], [0.003, 2.704, 5.737], [-5.115, 2.698, 5.744], [1.278, 5.417, 5.739], [-1.275, 1.803, 5.729], [-3.834, 1.802, 5.736], [-2.556, 2.701, 5.741], [-1.283, 5.421, 5.737], [-2.557, 6.325, 5.748], [-3.832, 5.423, 5.735], [-5.111, 6.318, 5.75], [-6.388, 1.798, 5.744], [0.005, 3.618, 6.991], [-2.563, 3.617, 6.982], [-2.559, 0.003, 7.0], [-1.278, 0.895, 7.0], [-5.116, 3.617, 7.005], [-5.107, 0.008, 7.009], [-3.832, 4.518, 7.012], [-0.001, -0.002, 7.008], [1.273, 4.521, 7.022], [-1.285, 4.51, 7.019], [-3.835, 0.905, 7.026], [-6.39, 0.887, 7.03], [-1.278, 1.819, 8.271], [0.006, 2.673, 8.277], [-6.379, 1.799, 8.286], [-5.115, 2.686, 8.296], [-1.276, 5.431, 8.284], [-0.015, 6.294, 8.297], [-2.556, 2.681, 8.301], [1.27, 5.43, 8.3], [-3.845, 1.8, 8.308], [-3.836, 5.433, 8.286], [-5.11, 6.301, 8.321], [-2.553, 6.31, 8.318], [-2.549, 3.734, 9.341], [-2.554, 0.097, 9.434], [-1.296, 0.879, 9.443], [0.026, 3.651, 9.437], [-0.043, 0.094, 9.494], [-3.814, 4.453, 9.514], [-5.102, 0.054, 9.532], [-5.129, 3.679, 9.514], [1.246, 4.484, 9.538], [-1.263, 4.465, 9.552], [-3.834, 0.877, 9.599], [-6.384, 0.875, 9.603], [-6.206, 2.621, 11.092], [-2.692, 5.163, 11.182], [1.149, 7.173, 11.306], [0.072, 4.86, 11.563], [-3.56, 1.935, 11.678], [-3.884, 7.33, 11.833], [-5.089, 4.883, 12.656], [-1.365, 6.901, 12.833], [-0.929, 2.43, 12.688], [-2.489, 4.368, 13.604], [-5.693, 2.221, 13.607], [1.224, 7.041, 13.792], [-3.086, 1.904, 14.434], [0.191, 4.588, 14.256], [-3.848, 6.786, 14.432], [-0.282, 1.922, 15.306], [-4.763, 4.196, 15.322], [-1.274, 6.605, 15.484], [-5.316, 1.516, 16.206], [-1.958, 3.98, 16.145], [1.494, 6.395, 16.241], [-2.557, 1.353, 17.048], [0.826, 3.732, 17.031], [-3.526, 6.072, 17.114], [0.101, 1.066, 17.944], [-4.133, 3.433, 17.913], [-0.718, 5.911, 17.926], [-4.932, 0.753, 18.739], [-1.318, 3.281, 18.694], [-5.637, 5.584, 18.831], [-2.202, 0.707, 19.687], [-6.407, 2.923, 19.801], [-2.865, 5.393, 19.734]]}, "structure_relaxed_in_r2scan": {"lattice_angstrom": [[2.555, 7.227, 0.0], [-7.665, 0.0, 0.0], [2.623, -0.898, 34.224]], "species": ["Nb", "Nb", "Nb", "Rh", "Rh", "Rh", "Nb", "Nb", "Nb", "Rh", "Rh", "Rh", "N", "N", "N", "B", "N", "N", "N", "B", "B", "B", "B", "B", "B", "N", "N", "N", "N", "N", "B", "B", "B", "B", "B", "N", "N", "N", "N", "B", "N", "N", "N", "B", "B", "B", "B", "B", "B", "B", "B", "N", "B", "B", "N", "N", "N", "B", "N", "N", "B", "B", "N", "B", "B", "B", "B", "N", "N", "N", "N", "N", "N", "N", "N", "N", "N", "N", "B", "B", "B", "B", "B", "B", "N", "N", "N", "N", "N", "N", "B", "B", "B", "B", "B", "B", "N", "N", "N", "N", "N", "N", "B", "B", "B", "B", "B", "B", "N", "N", "N", "N", "N", "N", "B", "B", "B", "B", "B", "B", "N", "N", "N", "N", "N", "N", "B", "B", "B", "B", "B", "B", "N", "N", "N", "N", "N", "N", "B", "B", "B", "B", "B", "B", "N", "N", "N", "B", "B", "N", "N", "B", "B", "N", "B", "B", "N", "N", "N", "B", "B", "B", "N", "B", "N", "B", "N", "B", "B", "B", "B", "N", "B", "B", "N", "B", "N", "N", "N", "N", "B", "N", "B", "N", "B", "N", "N", "B", "B", "B", "N", "N", "B", "B", "N", "B", "B", "N", "B", "B", "N", "N", "N", "N", "Rh", "Rh", "Rh", "Nb", "Nb", "Nb", "Rh", "Rh", "Rh", "Nb", "Nb", "Nb", "Rh", "Rh", "Rh", "Nb", "Nb", "Nb", "Rh", "Rh", "Rh", "Nb", "Nb", "Nb", "Rh", "Rh", "Rh", "Nb", "Nb", "Nb", "Rh", "Rh", "Rh"], "cartesian_positions_angstrom": [[-2.795, 6.539, -13.73], [1.05, 3.85, -13.798], [-2.1, 1.428, -13.563], [-0.19, 5.925, -12.86], [-3.895, 4.033, -13.011], [0.625, 1.185, -12.74], [-5.295, 6.096, -11.734], [-4.738, 2.049, -11.841], [-1.585, 3.288, -11.57], [-2.584, 5.665, -11.376], [0.988, 3.876, -11.251], [-2.61, 0.691, -11.101], [-5.109, 2.603, -9.643], [-0.006, 6.338, -9.522], [-0.012, 2.643, -9.576], [-3.749, 1.848, -9.523], [-5.132, 6.296, -9.581], [-2.524, 2.747, -9.526], [-2.559, 6.315, -9.449], [1.226, 5.455, -9.564], [-1.329, 1.835, -9.498], [-1.28, 5.57, -9.447], [-3.823, 5.54, -9.484], [-6.399, 1.922, -9.4], [-5.105, 3.616, -8.34], [-3.842, 4.503, -8.339], [-1.267, 4.516, -8.313], [1.272, 4.486, -8.322], [-6.396, 0.898, -8.315], [-3.814, 0.916, -8.278], [-0.017, -0.0, -8.336], [-2.547, 3.645, -8.314], [-5.093, 0.049, -8.297], [-2.552, 0.002, -8.285], [-0.012, 3.613, -8.314], [-1.277, 0.888, -8.29], [-5.111, 2.708, -7.04], [-2.553, 6.33, -7.015], [-2.553, 2.723, -7.016], [-3.823, 1.817, -7.014], [-0.006, 2.708, -7.019], [-0.0, 6.319, -7.004], [-5.111, 6.319, -7.039], [-3.835, 5.425, -7.024], [-1.274, 5.426, -7.011], [-6.395, 1.818, -7.005], [1.276, 5.417, -7.025], [-1.284, 1.81, -7.012], [-2.556, 3.617, -5.748], [-5.11, 3.613, -5.756], [-0.0, 3.614, -5.745], [-3.836, 4.518, -5.749], [-5.11, -0.004, -5.741], [-0.001, -0.005, -5.753], [-1.277, 4.516, -5.744], [-6.388, 0.902, -5.747], [-1.275, 0.898, -5.745], [-2.555, -0.002, -5.738], [-3.835, 0.903, -5.741], [1.28, 4.512, -5.749], [-3.835, 5.422, -4.47], [-1.28, 1.804, -4.47], [-5.108, 2.708, -4.474], [1.276, 5.419, -4.471], [-1.277, 5.419, -4.468], [-3.828, 1.807, -4.47], [-6.389, 1.81, -4.469], [-2.556, 6.32, -4.464], [-5.113, 6.322, -4.472], [-2.553, 2.714, -4.469], [-0.004, 2.709, -4.468], [-0.001, 6.322, -4.463], [-1.278, 4.517, -3.194], [-3.832, 0.903, -3.194], [1.278, 4.517, -3.194], [-1.278, 0.903, -3.194], [-3.832, 4.517, -3.194], [-6.387, 0.903, -3.194], [-2.555, 0.0, -3.194], [-2.555, 3.613, -3.194], [-7.665, 0.0, -3.194], [0.0, 3.613, -3.194], [-5.11, 0.0, -3.194], [-5.11, 3.613, -3.194], [0.0, 6.323, -1.916], [-2.555, 2.71, -1.916], [-5.11, 6.323, -1.916], [0.0, 2.71, -1.916], [-2.555, 6.323, -1.916], [-5.11, 2.71, -1.916], [-1.278, 1.807, -1.916], [-1.278, 5.42, -1.916], [-6.387, 1.807, -1.916], [1.278, 5.42, -1.916], [-3.832, 1.807, -1.916], [-3.832, 5.42, -1.916], [-1.278, 0.903, -0.639], [-1.278, 4.517, -0.639], [-6.387, 0.903, -0.639], [1.278, 4.517, -0.639], [-3.832, 0.903, -0.639], [-3.832, 4.517, -0.639], [0.0, 3.613, -0.639], [0.0, 7.227, -0.639], [-5.11, 3.613, -0.639], [-5.11, 7.227, -0.639], [-2.555, 3.613, -0.639], [-2.555, 7.227, -0.639], [0.0, 2.71, 0.639], [0.0, 6.323, 0.639], [-5.11, 2.71, 0.639], [-5.11, 6.323, 0.639], [-2.555, 2.71, 0.639], [-2.555, 6.323, 0.639], [1.278, 5.42, 0.639], [-1.278, 1.807, 0.639], [-3.832, 5.42, 0.639], [-6.387, 1.807, 0.639], [-1.278, 5.42, 0.639], [-3.832, 1.807, 0.639], [1.278, 4.517, 1.916], [-1.278, 0.903, 1.916], [-3.832, 4.517, 1.916], [-6.387, 0.903, 1.916], [-1.278, 4.517, 1.916], [-3.832, 0.903, 1.916], [-7.665, 0.0, 1.916], [0.0, 3.613, 1.916], [-5.11, 0.0, 1.916], [-5.11, 3.613, 1.916], [-2.555, 0.0, 1.916], [-2.555, 3.613, 1.916], [-5.11, 6.323, 3.194], [0.0, 2.71, 3.194], [-2.555, 6.323, 3.194], [-5.11, 2.71, 3.194], [0.0, 6.323, 3.194], [-2.555, 2.71, 3.194], [-6.387, 1.807, 3.194], [1.278, 5.42, 3.194], [-3.832, 1.807, 3.194], [-3.832, 5.42, 3.194], [-1.278, 1.807, 3.194], [-1.278, 5.42, 3.194], [1.279, 4.515, 4.469], [-1.28, 4.517, 4.469], [-1.276, 0.902, 4.465], [-2.556, 3.614, 4.466], [-2.555, 0.001, 4.467], [-3.828, 4.521, 4.471], [-3.833, 0.903, 4.471], [-0.0, 3.614, 4.467], [-5.105, 3.616, 4.466], [-6.387, 0.902, 4.473], [-5.11, -0.002, 4.474], [0.001, -0.001, 4.47], [0.004, 6.322, 5.742], [0.003, 2.706, 5.742], [-5.107, 2.71, 5.744], [1.279, 5.417, 5.747], [-1.278, 1.803, 5.739], [-3.831, 1.805, 5.75], [-2.554, 2.712, 5.746], [-1.274, 5.422, 5.743], [-2.554, 6.318, 5.752], [-3.836, 5.423, 5.749], [-5.113, 6.324, 5.75], [-6.382, 1.804, 5.75], [0.006, 3.613, 7.005], [-2.556, 3.623, 7.009], [-2.557, 0.003, 7.01], [-1.278, 0.901, 7.007], [-5.108, 3.614, 7.018], [-5.106, 0.003, 7.029], [-3.83, 4.519, 7.017], [-0.0, 0.002, 7.025], [1.279, 4.516, 7.024], [-1.274, 4.515, 7.014], [-3.833, 0.905, 7.028], [-6.384, 0.898, 7.035], [-1.284, 1.827, 8.293], [0.002, 2.682, 8.288], [-6.379, 1.806, 8.324], [-5.109, 2.705, 8.305], [-1.27, 5.432, 8.305], [-0.006, 6.305, 8.303], [-2.552, 2.698, 8.307], [1.278, 5.433, 8.319], [-3.842, 1.812, 8.326], [-3.831, 5.432, 8.318], [-5.108, 6.31, 8.332], [-2.552, 6.316, 8.324], [-2.541, 3.712, 9.426], [-2.563, 0.097, 9.456], [-1.303, 0.886, 9.456], [0.024, 3.673, 9.416], [-0.049, 0.105, 9.503], [-3.804, 4.476, 9.533], [-5.106, 0.056, 9.574], [-5.094, 3.695, 9.512], [1.257, 4.473, 9.557], [-1.247, 4.469, 9.543], [-3.835, 0.905, 9.581], [-6.392, 0.888, 9.613], [-6.228, 2.793, 11.115], [-2.698, 5.291, 11.191], [1.104, 7.242, 11.335], [0.004, 4.975, 11.595], [-3.399, 1.88, 11.637], [-3.906, 7.498, 11.851], [-5.132, 5.081, 12.702], [-1.377, 7.007, 12.905], [-1.018, 2.575, 12.652], [-2.553, 4.552, 13.609], [-5.727, 2.324, 13.575], [1.218, 7.219, 13.863], [-3.148, 2.11, 14.413], [0.161, 4.723, 14.272], [-3.882, 6.93, 14.466], [-0.363, 2.04, 15.341], [-4.838, 4.309, 15.305], [-1.294, 6.777, 15.56], [-5.352, 1.686, 16.205], [-2.013, 4.142, 16.118], [1.475, 6.494, 16.278], [-2.635, 1.448, 17.059], [0.798, 3.844, 16.976], [-3.505, 6.264, 17.197], [0.086, 1.2, 17.971], [-4.173, 3.595, 17.924], [-0.697, 5.987, 17.998], [-4.898, 0.879, 18.81], [-1.428, 3.345, 18.58], [-5.552, 5.796, 18.865], [-2.125, 0.83, 19.707], [-6.517, 3.14, 19.736], [-2.852, 5.397, 19.807]]}}, {"contact_face": "(001)", "contact_strains_percent": [0.3, -5.5], "area_angstrom2": 46.2, "formula": "B80N80Nb24Rh18", "electron_barrier_eV": 3.17, "hole_barrier_eV": 2.61, "interface_energy_J_per_m2": 3.46, "k_mesh": [4, 4, 1], "largest_force_eV_per_angstrom": 0.229, "relaxation_settled": true, "thickest_mixed_layer_angstrom": 0.0, "contact_atoms": 42, "contact_atoms_over_3.6_angstrom_from_the_semiconductors": 30, "structure_from_the_learned_potential": {"lattice_angstrom": [[-5.11, 3.613, 0.0], [-2.555, -7.227, 0.0], [0.023, -4.181, 35.109]], "species": ["Rh", "Rh", "Rh", "Rh", "Rh", "Rh", "Nb", "Nb", "Nb", "Nb", "Nb", "Nb", "N", "N", "N", "B", "B", "B", "B", "N", "B", "N", "B", "B", "B", "N", "N", "B", "N", "N", "N", "B", "N", "N", "N", "B", "B", "N", "B", "B", "B", "N", "B", "B", "B", "B", "N", "N", "N", "N", "B", "N", "B", "B", "N", "B", "N", "B", "N", "B", "N", "N", "N", "N", "N", "N", "N", "B", "B", "B", "B", "B", "N", "N", "N", "N", "N", "B", "B", "B", "B", "B", "N", "N", "N", "N", "N", "B", "B", "B", "B", "B", "N", "N", "N", "N", "N", "B", "B", "B", "B", "B", "N", "N", "N", "N", "N", "B", "B", "B", "B", "B", "N", "N", "N", "N", "N", "B", "B", "B", "B", "B", "N", "N", "B", "B", "B", "B", "B", "N", "N", "N", "B", "N", "N", "N", "N", "N", "B", "B", "B", "B", "N", "B", "N", "B", "B", "B", "B", "N", "N", "N", "B", "N", "N", "B", "B", "N", "N", "B", "N", "B", "N", "B", "N", "B", "B", "B", "N", "B", "N", "N", "Nb", "Nb", "Nb", "Nb", "Nb", "Nb", "Rh", "Rh", "Rh", "Rh", "Rh", "Rh", "Nb", "Nb", "Nb", "Nb", "Nb", "Nb", "Rh", "Rh", "Rh", "Rh", "Rh", "Rh", "Nb", "Nb", "Nb", "Nb", "Nb", "Nb"], "cartesian_positions_angstrom": [[-2.518, -3.083, -13.71], [-5.07, 1.767, -13.657], [-6.303, -1.871, -13.59], [-3.844, -0.652, -13.598], [-1.246, 0.517, -13.578], [-5.063, -4.272, -13.567], [-2.713, -4.711, -11.634], [-2.413, -1.552, -11.611], [-2.668, 1.377, -11.513], [-4.913, 3.321, -11.526], [-5.273, 0.265, -11.467], [-4.992, -2.664, -11.383], [-5.1, -0.962, -9.624], [-5.127, -4.526, -9.59], [-2.531, -0.948, -9.555], [-6.408, -1.785, -9.536], [-1.236, -1.763, -9.533], [-3.878, 1.872, -9.527], [-3.835, -5.358, -9.513], [-2.559, -4.562, -9.514], [-3.792, -1.773, -9.517], [-5.114, 2.724, -9.487], [-5.109, -3.617, -8.301], [-2.551, -0.005, -8.316], [-5.103, -0.02, -8.308], [-3.836, 0.877, -8.325], [-1.265, -2.746, -8.316], [-2.551, -3.62, -8.302], [-3.847, -6.33, -8.297], [-3.822, -2.733, -8.298], [-6.385, -2.73, -8.299], [-2.558, -7.212, -8.272], [-2.552, -0.906, -7.03], [-5.106, -0.91, -7.034], [-5.112, -4.516, -7.025], [-3.825, -1.817, -7.007], [-6.387, -1.812, -7.009], [-2.558, -4.519, -7.013], [-3.829, 1.804, -7.017], [-1.272, -1.811, -7.011], [-3.841, -5.416, -7.001], [-5.11, 2.715, -7.004], [-5.11, -3.615, -5.745], [-2.544, -0.009, -5.743], [-5.108, -0.004, -5.743], [-2.557, -3.621, -5.734], [-3.835, -2.718, -5.741], [-3.831, -6.329, -5.745], [-3.824, 0.895, -5.748], [-1.28, -2.715, -5.742], [-2.554, -7.226, -5.731], [-6.385, -2.714, -5.738], [-3.829, -5.427, -4.471], [-3.832, -1.809, -4.467], [-5.103, -4.521, -4.475], [-3.831, 1.809, -4.467], [-5.111, -0.908, -4.47], [-6.384, -1.811, -4.463], [-2.552, -4.528, -4.465], [-1.275, -1.809, -4.462], [-2.554, -0.91, -4.47], [-5.112, 2.709, -4.469], [-3.832, -2.71, -3.194], [-3.832, 0.903, -3.194], [-1.278, -2.71, -3.194], [-3.832, -6.323, -3.194], [-6.387, -2.71, -3.194], [-2.555, 0.0, -3.194], [-5.11, -3.613, -3.194], [0.0, 0.0, -3.194], [-2.555, -3.613, -3.194], [-5.11, 0.0, -3.194], [-2.555, -0.903, -1.916], [-5.11, -4.517, -1.916], [-5.11, 2.71, -1.916], [-2.555, -4.517, -1.916], [-5.11, -0.903, -1.916], [-3.832, -5.42, -1.916], [-3.832, -1.807, -1.916], [-6.387, -1.807, -1.916], [-1.278, -1.807, -1.916], [-3.832, 1.807, -1.916], [-3.832, -6.323, -0.639], [-3.832, -2.71, -0.639], [-6.387, -2.71, -0.639], [-1.278, -2.71, -0.639], [-3.832, 0.903, -0.639], [-2.555, -3.613, -0.639], [-2.555, 0.0, -0.639], [-5.11, 0.0, -0.639], [-2.555, -7.227, -0.639], [-5.11, -3.613, -0.639], [-2.555, -4.517, 0.639], [-2.555, -0.903, 0.639], [-5.11, -0.903, 0.639], [-5.11, 2.71, 0.639], [-5.11, -4.517, 0.639], [-1.278, -1.807, 0.639], [-3.832, -5.42, 0.639], [-3.832, 1.807, 0.639], [-6.387, -1.807, 0.639], [-3.832, -1.807, 0.639], [-1.278, -2.71, 1.916], [-3.832, -6.323, 1.916], [-3.832, 0.903, 1.916], [-6.387, -2.71, 1.916], [-3.832, -2.71, 1.916], [-2.555, -7.227, 1.916], [-2.555, -3.613, 1.916], [-5.11, -3.613, 1.916], [-5.11, 0.0, 1.916], [-2.555, 0.0, 1.916], [-5.11, 2.71, 3.194], [-2.555, -4.517, 3.194], [-5.11, -4.517, 3.194], [-5.11, -0.903, 3.194], [-2.555, -0.903, 3.194], [-6.387, -1.807, 3.194], [-1.278, -1.807, 3.194], [-3.832, -1.807, 3.194], [-3.832, 1.807, 3.194], [-3.832, -5.42, 3.194], [-1.277, -2.712, 4.465], [-3.834, -6.33, 4.465], [-2.552, -3.616, 4.467], [-5.107, 0.001, 4.469], [-5.11, -3.612, 4.467], [-2.554, -7.227, 4.47], [-2.555, -0.003, 4.464], [-3.829, -2.712, 4.478], [-6.389, -2.709, 4.476], [-3.83, 0.901, 4.476], [-1.277, -1.807, 5.734], [-5.111, -4.518, 5.746], [-5.109, 2.705, 5.74], [-2.558, -0.903, 5.743], [-2.553, -4.522, 5.745], [-5.11, -0.904, 5.746], [-3.832, -5.423, 5.735], [-3.834, -1.804, 5.747], [-6.381, -1.806, 5.747], [-3.834, 1.808, 5.747], [-1.28, -2.704, 7.007], [-2.547, -3.612, 7.005], [-3.833, -6.326, 7.01], [-2.552, -7.226, 7.002], [-5.11, -3.617, 7.01], [-2.557, 0.003, 7.007], [-5.116, -0.0, 7.008], [-3.832, -2.714, 7.026], [-6.385, -2.712, 7.028], [-3.834, 0.9, 7.03], [-1.286, -1.782, 8.257], [-5.113, 2.693, 8.287], [-5.109, -4.534, 8.299], [-3.831, -5.416, 8.292], [-6.387, -1.824, 8.304], [-2.543, -4.542, 8.306], [-2.564, -0.906, 8.298], [-3.824, -1.802, 8.315], [-5.117, -0.925, 8.319], [-3.837, 1.808, 8.305], [-1.286, -2.677, 9.475], [-5.067, -3.572, 9.514], [-1.285, 0.875, 9.511], [-2.52, -3.555, 9.521], [-2.558, 0.067, 9.512], [-5.156, 0.076, 9.525], [-3.813, -2.744, 9.55], [-2.586, -7.204, 9.529], [-3.845, 0.902, 9.593], [-6.384, -2.77, 9.618], [-6.279, -4.434, 11.374], [-6.551, -1.51, 11.461], [-1.097, -2.056, 11.506], [-3.954, -0.37, 11.54], [-3.694, -3.326, 11.599], [-1.433, 0.745, 11.63], [-5.1, -2.421, 13.592], [-7.56, -3.637, 13.59], [-2.5, -1.252, 13.579], [-3.753, 1.196, 13.581], [-6.319, 0.005, 13.641], [-3.768, -4.846, 13.703], [-3.133, -3.019, 15.585], [-6.969, -1.838, 15.608], [-5.689, -4.238, 15.618], [-1.88, 0.559, 15.549], [-5.674, 1.786, 15.564], [-4.42, -0.622, 15.565], [-2.493, -1.23, 17.535], [-6.317, -0.017, 17.559], [-5.042, -2.424, 17.558], [-3.768, -4.846, 17.54], [-7.614, -3.649, 17.563], [-3.78, 1.167, 17.56], [-3.136, -3.03, 19.523], [-6.972, -1.815, 19.516], [-5.69, -4.249, 19.492], [-1.861, 0.57, 19.493], [-5.715, 1.76, 19.556], [-4.399, -0.629, 19.549]]}, "structure_relaxed_in_r2scan": {"lattice_angstrom": [[-5.11, 3.613, 0.0], [-2.555, -7.227, 0.0], [-0.002, -4.172, 35.087]], "species": ["Rh", "Rh", "Rh", "Rh", "Rh", "Rh", "Nb", "Nb", "Nb", "Nb", "Nb", "Nb", "N", "N", "N", "B", "B", "B", "B", "N", "B", "N", "B", "B", "B", "N", "N", "B", "N", "N", "N", "B", "N", "N", "N", "B", "B", "N", "B", "B", "B", "N", "B", "B", "B", "B", "N", "N", "N", "N", "B", "N", "B", "B", "N", "B", "N", "B", "N", "B", "N", "N", "N", "N", "N", "N", "N", "B", "B", "B", "B", "B", "N", "N", "N", "N", "N", "B", "B", "B", "B", "B", "N", "N", "N", "N", "N", "B", "B", "B", "B", "B", "N", "N", "N", "N", "N", "B", "B", "B", "B", "B", "N", "N", "N", "N", "N", "B", "B", "B", "B", "B", "N", "N", "N", "N", "N", "B", "B", "B", "B", "B", "N", "N", "B", "B", "B", "B", "B", "N", "N", "N", "B", "N", "N", "N", "N", "N", "B", "B", "B", "B", "N", "B", "N", "B", "B", "B", "B", "N", "N", "N", "B", "N", "N", "B", "B", "N", "N", "B", "N", "B", "N", "B", "N", "B", "B", "B", "N", "B", "N", "N", "Nb", "Nb", "Nb", "Nb", "Nb", "Nb", "Rh", "Rh", "Rh", "Rh", "Rh", "Rh", "Nb", "Nb", "Nb", "Nb", "Nb", "Nb", "Rh", "Rh", "Rh", "Rh", "Rh", "Rh", "Nb", "Nb", "Nb", "Nb", "Nb", "Nb"], "cartesian_positions_angstrom": [[-2.575, -3.072, -13.66], [-5.118, 1.776, -13.602], [-6.345, -1.859, -13.544], [-3.861, -0.647, -13.6], [-1.273, 0.547, -13.556], [-5.113, -4.269, -13.522], [-2.782, -4.675, -11.6], [-2.345, -1.449, -11.655], [-2.722, 1.364, -11.516], [-4.906, 3.332, -11.489], [-5.386, 0.14, -11.548], [-4.986, -2.621, -11.391], [-5.116, -0.974, -9.63], [-5.128, -4.548, -9.591], [-2.533, -0.907, -9.566], [-6.424, -1.783, -9.521], [-1.224, -1.735, -9.541], [-3.896, 1.891, -9.496], [-3.837, -5.363, -9.486], [-2.569, -4.557, -9.507], [-3.779, -1.743, -9.532], [-5.111, 2.755, -9.455], [-5.114, -3.604, -8.312], [-2.548, 0.006, -8.32], [-5.111, -0.012, -8.311], [-3.842, 0.881, -8.317], [-1.266, -2.731, -8.325], [-2.551, -3.602, -8.318], [-3.845, -6.322, -8.285], [-3.825, -2.717, -8.317], [-6.385, -2.713, -8.284], [-2.559, -7.194, -8.262], [-2.551, -0.912, -7.027], [-5.106, -0.906, -7.023], [-5.118, -4.516, -7.026], [-3.829, -1.808, -7.025], [-6.387, -1.798, -7.011], [-2.553, -4.507, -7.013], [-3.84, 1.804, -7.018], [-1.27, -1.81, -7.026], [-3.836, -5.407, -7.011], [-5.11, 2.712, -7.0], [-5.112, -3.612, -5.745], [-2.555, 0.003, -5.752], [-5.113, 0.005, -5.744], [-2.558, -3.612, -5.741], [-3.835, -2.707, -5.745], [-3.832, -6.322, -5.742], [-3.835, 0.902, -5.747], [-1.281, -2.71, -5.747], [-2.554, -7.226, -5.736], [-6.385, -2.707, -5.738], [-3.836, -5.42, -4.468], [-3.83, -1.803, -4.468], [-5.112, -4.517, -4.468], [-3.833, 1.807, -4.468], [-5.11, -0.904, -4.471], [-6.389, -1.803, -4.466], [-2.558, -4.518, -4.465], [-1.279, -1.805, -4.468], [-2.553, -0.9, -4.475], [-5.111, 2.71, -4.465], [-3.832, -2.71, -3.194], [-3.832, 0.903, -3.194], [-1.278, -2.71, -3.194], [-3.832, -6.323, -3.194], [-6.387, -2.71, -3.194], [-2.555, 0.0, -3.194], [-5.11, -3.613, -3.194], [0.0, 0.0, -3.194], [-2.555, -3.613, -3.194], [-5.11, 0.0, -3.194], [-2.555, -0.903, -1.916], [-5.11, -4.517, -1.916], [-5.11, 2.71, -1.916], [-2.555, -4.517, -1.916], [-5.11, -0.903, -1.916], [-3.832, -5.42, -1.916], [-3.832, -1.807, -1.916], [-6.387, -1.807, -1.916], [-1.278, -1.807, -1.916], [-3.832, 1.807, -1.916], [-3.832, -6.323, -0.639], [-3.832, -2.71, -0.639], [-6.387, -2.71, -0.639], [-1.278, -2.71, -0.639], [-3.832, 0.903, -0.639], [-2.555, -3.613, -0.639], [-2.555, 0.0, -0.639], [-5.11, 0.0, -0.639], [-2.555, -7.227, -0.639], [-5.11, -3.613, -0.639], [-2.555, -4.517, 0.639], [-2.555, -0.903, 0.639], [-5.11, -0.903, 0.639], [-5.11, 2.71, 0.639], [-5.11, -4.517, 0.639], [-1.278, -1.807, 0.639], [-3.832, -5.42, 0.639], [-3.832, 1.807, 0.639], [-6.387, -1.807, 0.639], [-3.832, -1.807, 0.639], [-1.278, -2.71, 1.916], [-3.832, -6.323, 1.916], [-3.832, 0.903, 1.916], [-6.387, -2.71, 1.916], [-3.832, -2.71, 1.916], [-2.555, -7.227, 1.916], [-2.555, -3.613, 1.916], [-5.11, -3.613, 1.916], [-5.11, 0.0, 1.916], [-2.555, 0.0, 1.916], [-5.11, 2.71, 3.194], [-2.555, -4.517, 3.194], [-5.11, -4.517, 3.194], [-5.11, -0.903, 3.194], [-2.555, -0.903, 3.194], [-6.387, -1.807, 3.194], [-1.278, -1.807, 3.194], [-3.832, -1.807, 3.194], [-3.832, 1.807, 3.194], [-3.832, -5.42, 3.194], [-1.279, -2.712, 4.463], [-3.834, -6.324, 4.465], [-2.558, -3.614, 4.469], [-5.11, -0.001, 4.47], [-5.109, -3.615, 4.472], [-2.555, -7.225, 4.468], [-2.556, -0.001, 4.47], [-3.834, -2.71, 4.47], [-6.385, -2.712, 4.47], [-3.833, 0.901, 4.468], [-1.277, -1.81, 5.736], [-5.111, -4.521, 5.747], [-5.109, 2.711, 5.74], [-2.556, -0.907, 5.743], [-2.554, -4.521, 5.746], [-5.111, -0.907, 5.749], [-3.832, -5.424, 5.744], [-3.833, -1.81, 5.749], [-6.386, -1.809, 5.748], [-3.835, 1.807, 5.745], [-1.278, -2.711, 7.0], [-2.55, -3.618, 7.022], [-3.831, -6.317, 7.018], [-2.554, -7.221, 7.013], [-5.104, -3.617, 7.023], [-2.557, 0.008, 7.013], [-5.115, -0.002, 7.02], [-3.83, -2.716, 7.028], [-6.382, -2.717, 7.032], [-3.836, 0.904, 7.028], [-1.283, -1.777, 8.263], [-5.11, 2.706, 8.288], [-5.106, -4.525, 8.317], [-3.828, -5.406, 8.316], [-6.388, -1.817, 8.313], [-2.541, -4.537, 8.32], [-2.567, -0.903, 8.289], [-3.827, -1.799, 8.322], [-5.122, -0.923, 8.319], [-3.839, 1.814, 8.317], [-1.281, -2.666, 9.458], [-5.055, -3.55, 9.528], [-1.292, 0.87, 9.504], [-2.507, -3.546, 9.538], [-2.558, 0.056, 9.492], [-5.176, 0.082, 9.503], [-3.809, -2.722, 9.556], [-2.593, -7.201, 9.524], [-3.852, 0.868, 9.595], [-6.392, -2.78, 9.636], [-6.276, -4.368, 11.413], [-6.673, -1.612, 11.538], [-1.078, -2.027, 11.484], [-4.007, -0.375, 11.548], [-3.611, -3.197, 11.651], [-1.506, 0.802, 11.595], [-5.156, -2.41, 13.584], [-7.641, -3.617, 13.556], [-2.554, -1.206, 13.565], [-3.845, 1.206, 13.544], [-6.396, 0.026, 13.595], [-3.868, -4.831, 13.663], [-3.183, -2.986, 15.548], [-7.047, -1.813, 15.551], [-5.745, -4.212, 15.661], [-1.947, 0.588, 15.583], [-5.736, 1.807, 15.543], [-4.492, -0.606, 15.583], [-2.564, -1.213, 17.52], [-6.389, -0.002, 17.552], [-5.11, -2.407, 17.551], [-3.832, -4.816, 17.553], [-7.669, -3.616, 17.524], [-3.847, 1.197, 17.58], [-3.206, -3.007, 19.506], [-7.02, -1.796, 19.493], [-5.752, -4.233, 19.534], [-1.924, 0.583, 19.461], [-5.766, 1.791, 19.526], [-4.462, -0.602, 19.559]]}}], "notes_on_the_results": {"notes": ["the relaxation of cell 1 stopped before it had settled, so those values aren't a fully relaxed interface's", "the search could add or remove atoms at the chemical potentials given, as if from a reservoir, and the interface energy includes what that gained; had the two crystals been their only source, with pure elements left over, the same cells would give 3.92 J/m², or less if those elements reacted in turn"]}, "run_times": ["structure search with the learned potential PET-MAD, 2 runs (202 to 237 atoms): 1,282 to 1,334 s each on 16 vCPUs (AMD EPYC).", "r²SCAN relaxation in our DFT code, 2 runs (202 to 237 atoms): 507 to 776 s each on 16 vCPUs (AMD EPYC, Intel Xeon).", "r²SCAN single point in our DFT code (237 atoms): 731 s on 16 vCPUs (AMD EPYC).", "r²SCAN single point in our DFT code (202 atoms): 324 s on 16 vCPUs (Intel Xeon)."]}